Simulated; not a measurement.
{"formula": "Y3InO6", "space_group": "R-3", "property": "point defect", "of": {"defect": "O vacancy", "site": ["O", "18f", 0.0267, 0.2136, 0.4028]}, "method": {"name": "HSE06 supercell at one k-point, with the atoms held where r²SCAN left them after a search in PBEsol, and corrected for its size", "program": "VASP 6.6.1, with our DFT code for the band gap and the permittivities, and pydefect 0.10.1 for the correction", "known_error": "Seven anion vacancies' levels were 0.5 eV from measured ones on average."}, "notes": ["The remaining notes are on the crystal's structure and ground state.", "The gap in r²SCAN is typically 20 to 30% too narrow, by our tests."], "caution": "Some of these results are doubtful; see the notes after them.", "structure": {"cell": {"a": 9.52, "c": 11.063}, "sites": [["Y", "18f", 0.0407, 0.2665, 0.2065], ["In", "3a", 0, 0, 0], ["In", "3b", 0, 0, 0.5], ["O", "18f", 0.0267, 0.2136, 0.4028], ["O", "18f", 0.028, 0.1872, 0.8752]], "relaxed_in": "r²SCAN", "starting_structure": "a calculated one from the Alexandria database"}, "values": {"host_band_gap_eV": 5.2, "stable_charges": [2, 1, 0], "further_charges_may_be_stable": true, "transition_levels": [{"charges": "+2/+1", "above_valence_band_eV": 2.88, "below_conduction_band_eV": 2.32}, {"charges": "+1/0", "above_valence_band_eV": 3.09, "below_conduction_band_eV": 2.11}]}, "ground_state": {"method": "r²SCAN", "program": "our DFT code", "energy_above_hull_meV_per_atom": 9, "magnetic_order": "none"}, "notes_on_the_results": {"notes": ["Charges from +2 to 0 were calculated, in a supercell of 60 atoms whose images lie 9.5 Å apart. There, at one mean-value k-point, away from Γ, VASP relaxed seven defect structures with PBEsol, and then, with r²SCAN, the best at each charge that the defect held. A relaxation stops, often at its first step in the second functional, once it is predicted to gain under 4 meV more in the first or 8 meV in the second, and that gain is counted. One that runs out of steps may have up to 50 meV left. The size correction (after Kumagai and Oba) uses a static permittivity of 10.5 to 12.1 by axis. Of two sites it is on the one that is lowest at a charge of +2, by 0.15 eV in PBEsol. Its other charges were started only there, and on another site its levels may differ.", "VASP then ran HSE06 on three of the defect's structures and on the perfect cell, with the atoms held. Those are the states that were stable in r²SCAN or might become so, and the hybrid hasn't tested any other charge. The valence-band top is the perfect cell's highest level, moved by r²SCAN's step from its k-point to the true top, and the gap of 5.2 eV is HSE06's by our DFT code.", "As the Fermi level rises through the gap, the defect's charge goes from +2 to +1, then 0. (+2/+1) lies 2.88 eV above the valence-band top and 2.32 eV below the conduction-band bottom. (+1/0) lies 3.09 eV above the valence-band top and 2.11 eV below the conduction-band bottom. No negative state was found to be stable in the gap.", "Counting from the valence-band top, the study from r²SCAN's energies, in the same gap, has (+2/+1) at 2.78 eV; (+1/0) at 3.06 eV.", "At a charge of +2, its nearest In (at first 2.20 Å away) moves about 0.2 Å outwards, and its 3 nearest Y (at first 2.22 to 2.34 Å away) move about 0.25 Å outwards. At a charge of +1, with one unpaired electron and 72% of the atoms' spin on one In, three Y and two O, its nearest In (at first 2.20 Å away) moves by under 0.05 Å on average, and its 3 nearest Y (at first 2.22 to 2.34 Å away) move about 0.15 Å outwards. At a charge of 0, its nearest In (at first 2.20 Å away) moves about 0.35 Å inwards, and its 3 nearest Y (at first 2.22 to 2.34 Å away) move about 0.1 Å outwards.", "No run was made at a negative charge, since the search stops where PBEsol shows no level of the defect's own for more electrons, so such a state isn't ruled out.", "The charge +1 is stable by only 0.10 eV, which is within this method's error, so it may not be stable at all. HSE06 often makes so wide a gap too narrow, by a few tenths of an eV or, in the widest, by over 2 eV, so levels may lie further from one edge or both than is given, and one just inside the true gap may be missed.", "The remaining notes are on the crystal's structure and ground state.", "Learned potentials relaxed some other structures of this formula and put them higher, and DFT didn't calculate them, so one may still be lower."]}, "run_times": {"this_property": ["Our DFT code, r²SCAN single point (20 atoms, 32 k-points): 5 s on 4 vCPUs (AMD EPYC 9R45).", "Our DFT code, HSE06 single point with band energies (20 atoms, 3×3×3 k-mesh, bands at 2 k-points): 82 s on 16 vCPUs (AMD EPYC).", "Our DFT code, r²SCAN single point with band energies (20 atoms, 81 k-points, bands at 4 k-points): 15 s on 4 vCPUs (Intel Xeon Platinum 8259CL).", "Our DFT code, r²SCAN DFPT Γ-point phonons, permittivity and Born charges with their ground state (20 atoms, 32 k-points, further k-points of its own for the field's response): 24 s on 16 vCPUs (AMD EPYC).", "pydefect, finite-size charge corrections, 9 runs: 2 to 3 s each on 4 vCPUs, summing to 19 s.", "Its runs, timed or not, include those on the perfect crystal, and the semilocal search for the defect's structures."]}}